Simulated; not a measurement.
{"formula": "TiFeAl5", "space_group": "P4/mmm", "property": "orbital make-up of the electronic states", "method": {"name": "r²SCAN, with Löwdin's projections of the states", "program": "our DFT code", "known_error": "In our tests on 61 crystals, our DFT code and VASP agreed within 0.05 eV on a centre and 1 point on a share nine times in ten, but another choice of orbitals often changes a share by 10 to 60% of itself, and typically moves a centre by 0.1 eV, or by 0.3 for an early metal's d and 0.7 for a metal's p."}, "notes": ["Our DFT code projects the states on free atoms' orbitals, made orthogonal by Löwdin's method, and our own script averages over energy, so counts and shares are approximate.", "A shell's centre is the mean energy of the middle 80% of its filled states, over all its element's atoms, and its marks are the means around their 10% and 90% points. Its count includes its share of the bonds, so a formally empty shell has one too.", "Energies are from the Fermi level, and states are counted down to −12 eV, or −17 for Ti 3d and Al 3p. A shell may have gaps between its marks, so its centre is a mean and needn't be a level. Weight in a distant band can pull a mark far out, and the centre too.", "Densities of states are of both spins, and are converged to about 5%, except beside narrow peaks and in dips. Those at the Fermi level are averaged over about 0.1 eV, so beside a steep edge they take in its tail.", "The rest of the states lies in shells that aren't named, such as most elements' outer s, or in no orbital, as between the atoms. Most metals' empty p shells aren't projected on, so their neighbours' counts and shares take in part of that weight.", "The remaining notes are on the crystal's structure and ground state.", "r²SCAN puts the magnetic metals Cr, Fe and Co too low in energy beside many of their compounds, so one that has been made can seem unstable, most of all where that element is among its competing phases.", "r²SCAN can give a metal moments that are too large, or that the real one lacks, and can choose the wrong order."], "values": {"filled_shells": {"Ti 3d": {"electrons_per_atom": 3.1, "centre_eV": -2.04, "lower_mark_eV": -4.9, "upper_mark_eV": -0.4}, "Fe 3d": {"electrons_per_atom": 7.2, "centre_eV": -2.02, "lower_mark_eV": -3.7, "upper_mark_eV": -0.8}, "Al 3p": {"electrons_per_atom": 2.2, "centre_eV": -3.91, "lower_mark_eV": -7.9, "upper_mark_eV": -1.2}}, "states_at_the_fermi_level_per_eV_per_atom": 0.42, "mean_states_per_eV_per_atom_in_ranges_from_the_fermi_level": {"−1.5 to 0 eV": 0.57, "−0.3 to 0 eV": 0.39, "0 to 0.3 eV": 0.48, "0 to 1.5 eV": 0.62}, "shares_at_the_fermi_level_percent": {"Fe 3d": 32, "Ti 3d": 31, "Al 3p": 28, "the rest": 9}, "states_at_the_fermi_level_per_eV_per_atom_of_its_element": {"Ti 3d": 0.91, "Fe 3d": 0.94, "Al 3p": 0.16}}, "structure": {"cell": {"a": 4.043, "c": 6.564}, "sites": [["Ti", "1a", 0, 0, 0], ["Fe", "1b", 0, 0, 0.5], ["Al", "1c", 0.5, 0.5, 0], ["Al", "4i", 0, 0.5, 0.2986]], "relaxed_in": "r²SCAN", "starting_structure": "a calculated one from the Alexandria database"}, "ground_state": {"method": "r²SCAN", "program": "our DFT code", "energy_above_hull_meV_per_atom": 42, "magnetic_order": "antiferromagnetic"}, "notes_on_the_results": {"notes": ["Within 1.5 eV of the Fermi level the density of states, per eV and atom and averaged over about 0.1 eV, is highest (1.16) at −1.20 eV. It stays above half of that from −1.43 to −0.88 eV. Within 1.5 eV of the Fermi level it is lowest (0.27) at −0.35 eV."]}, "run_times": {"this_property": ["Our DFT code, r²SCAN single point with density of states (14 atoms, 7×7×7 k-mesh, 13×13×13 k-mesh for the density of states, spin-polarised): 53 s on 16 vCPUs (AMD EPYC)."]}}